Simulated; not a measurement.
{"formula": "BaMnAl4", "space_group": "Pmma", "property": "relaxed structure and formation energy", "method": {"name": "r²SCAN", "program": "dft", "known_error": "On magnetic metals in our tests, it missed measured formation enthalpies by 0.08 eV per atom and volumes by 2% on average. Its competing phases and elements may have used any of our builds. Put on one zero, their energies agreed within 0.13 meV per atom in nine of ten, but about one magnetic run in fifty ended in another state."}, "notes": ["A learned potential took the relaxation's first steps, and DFT finished it. No distortion of lower symmetry was looked for, except any that an order of spins or orbitals brings, so the crystal may be unstable against one.", "The hull is built from a list of measured and predicted phases of these elements, in the same method. Most of those were relaxed by a learned potential and then loosely by DFT, which in a few left the potential's cell as it was.", "In our tests the cohesive energies of 22 transition metals missed by 0.4 eV per atom on average, and a compound carries its elements' errors in proportion.", "The states at the Fermi level are averaged over about 0.1 eV.", "A label such as Al1 counts that element's sites, in the structure's order.", "The formation energy is relative to bcc Ba, antiferromagnetic δ-Mn (lower in r²SCAN than its usual form) and fcc Al.", "Our list of phases has no other structure of this formula, so none was compared.", "r²SCAN can give a metal moments that are too large, or that the real one lacks, and can choose the wrong order."], "values": {"formation_energy_eV_per_atom": -0.218, "energy_above_hull_meV_per_atom": 80, "cohesive_energy_eV_per_atom": 3.49, "band_gap_eV": 0.0, "states_at_fermi_level_per_eV_per_atom": 0.29, "unenhanced_sommerfeld_coefficient_mJ_per_K2_per_mol_of_atoms": 0.68, "density_g_per_cm3": 3.82, "volume_Å3_per_atom": 21.72, "magnetic_order": "antiferromagnetic", "kind_of_order_is_decided_in_this_method": true, "net_moment_μB_per_formula_unit": 0.0, "dimensions_of_bonding": 3, "is_polar": false, "nearest_neighbours_Å": {"Mn–Al": 2.45, "Ba–Mn": 3.35}, "neighbours": {"Ba": "1 Mn at 3.35 Å, 12 Al at 3.47 to 3.83 Å and 4 Ba (2 at 4.07 and 2 at 4.30 Å)", "Mn": "8 Al (2 at 2.45, 4 at 2.58 and 2 at 2.73 Å) and 1 Ba at 3.35 Å", "Al1": "2 Mn at 2.45 Å (180° apart), 8 Al (4 at 2.83 and 4 at 2.88 Å) and 2 Ba at 3.80 Å", "Al2": "2 Mn at 2.73 Å, 8 Al (2 at 2.76, 4 at 2.88 and 2 at 2.91 Å) and 2 Ba at 3.48 Å [distorted cuboctahedron]", "Al3": "2 Mn at 2.58 Å, 5 Al at 2.76 to 3.04 Å and 4 Ba (2 at 3.47 and 2 at 3.83 Å)"}, "lowest_mixture_of_other_formulas": [{"formula": "BaAl4", "space_group": "I4/mmm", "share_of_atoms": 0.436, "formation_energy_eV_per_atom": -0.28, "structure_is_from": "the Materials Project"}, {"formula": "MnAl", "space_group": "P4/mmm", "share_of_atoms": 0.333, "formation_energy_eV_per_atom": -0.324, "structure_is_from": "the Materials Project"}, {"formula": "Ba21Al40", "space_group": "P31m", "share_of_atoms": 0.231, "formation_energy_eV_per_atom": -0.298, "structure_is_from": "the Materials Project"}], "energy_above_that_mixture_meV_per_atom": 80}, "structure": {"cell": {"a": 8.015, "b": 4.068, "c": 7.995}, "sites": [["Ba", "2e", 0.25, 0, 0.4033], ["Mn", "2e", 0.25, 0, 0.8228], ["Al", "2a", 0, 0, 0], ["Al", "2f", 0.25, 0.5, 0.0507], ["Al", "4j", 0.0605, 0.5, 0.7617]], "relaxed_in": "r²SCAN", "before_relaxation": {"source": "a calculated one from the Alexandria database", "space_group": "Pmma", "cell": {"a": 8.024, "b": 4.06, "c": 7.904}, "sites": [["Ba", "2e", 0.25, 0, 0.4001], ["Mn", "2e", 0.25, 0, 0.8302], ["Al", "2a", 0, 0, 0], ["Al", "2f", 0.25, 0.5, 0.0498], ["Al", "4j", 0.0682, 0.5, 0.7515]]}}, "notes_on_the_results": {"notes": ["Its electrons could fill whole bands, but these overlap the next by at least 1.07 eV."]}, "run_times": {"relaxation_and_ground_state": ["The learned potential PET-OMat, first guess at the structure, which DFT may not use (12 atoms): 7 s on 4 vCPUs (Intel Xeon).", "r²SCAN single point, 5 runs (12 atoms): from 9 s (144 k-points, light settings) to 24 s (144 k-points, spin-polarised, light settings) on 4 vCPUs (AMD EPYC), summing to 75 s.", "r²SCAN single point, 12 runs (spin-polarised): from 6 s (24 atoms, 72 k-points, light settings) to 38 s (12 atoms, 360 k-points) on 16 vCPUs, summing to 2.6 min.", "r²SCAN relaxation, 2 runs (spin-polarised): 21 s (12 atoms, 160 k-points, 6 steps) and 21 s (24 atoms, 80 k-points, 4 steps) on 16 vCPUs (AMD EPYC).", "r²SCAN single point with band energies (24 atoms, 180 k-points, bands at 114 k-points, spin-polarised): 41 s on 16 vCPUs (AMD EPYC).", "Together these used 69 vCPU-minutes."]}}